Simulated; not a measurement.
{"series": "Loss of Me from TeMeZ as a radical, in the gas", "what_changes": "the ligand Z, which stays", "about": "These values are gathered from the members' own records, and the series may have further members that aren't given here. A pair of members is compared in the methods that have both. The methods disagree on it if two put it in opposite orders, each by more than any stated margin, and it's otherwise too close to tell if one is within that margin. Signs are counted likewise. A percentage is null where the mean size is within the margin. Agreement between methods doesn't show that they're right.", "quantities": [{"quantity": "the reaction's enthalpy at 298 K, in kJ/mol", "methods_and_checks": ["Single points, in Gaussian bases, on PBE0-D3(BJ) structures, with shared vibrational and spin–orbit terms. CCSD(T) is in a triple-zeta basis, with MP2's correction to quadruple zeta. A member may never have been made. The check that follows covers only the members that are marked as within it. On 36 measured main-group bond enthalpies (nearly all to H, halogens or alkyls, and none of them to Ga or In), ωB97M-V is off by a mean of 10 kJ/mol (3.1%), and passes the marks that were set beforehand."], "members": [{"member": "TeHMe (Z = H)", "note": "It's within the check. TeH has a degenerate ground state, whose spin–orbit lowering (about 22 kJ/mol to first order) is treated only roughly, and may be missed in part or wholly. Every method shares that error.", "ωB97M-V": 216.7, "PBE0-D3(BJ)": 219.0, "r²SCAN-D4": 201.9, "ωB97M(2)": 225.2, "CCSD(T)": 219.4}, {"member": "TeMe2 (Z = Me)", "note": "It's within the check. TeMe has a degenerate ground state, whose spin–orbit lowering (about 22 kJ/mol to first order) is treated only roughly, and may be missed in part or wholly. Every method shares that error.", "ωB97M-V": 216.7, "PBE0-D3(BJ)": 217.6, "r²SCAN-D4": 200.7, "ωB97M(2)": 225.2, "CCSD(T)": 219.6}, {"member": "TeMeCl (Z = Cl)", "note": "It's within the check. TeCl has a degenerate ground state, whose spin–orbit lowering (about 22 kJ/mol to first order) is treated only roughly, and may be missed in part or wholly. Every method shares that error.", "ωB97M-V": 218.1, "PBE0-D3(BJ)": 218.5, "r²SCAN-D4": 201.6, "ωB97M(2)": 226.2, "CCSD(T)": 220.9}], "agreement": {"margin": 4.0, "all methods": {"on_each_member's_sign": {"agree": 3, "disagree": 0}, "on_each_pair's_order": {"agree": 0, "disagree": 0, "too_close_to_tell": 3}}, "PBE0-D3(BJ) against ωB97M-V": {"on_each_member's_sign": {"agree": 3, "disagree": 0}, "on_each_pair's_order": {"agree": 0, "disagree": 0, "too_close_to_tell": 3}, "mean_difference": 1.2, "mean_absolute_difference_as_percent_of_the_mean_size": 0.6, "mean_absolute_difference_in_changes_between_members_as_percent_of_their_mean_size": null}, "r²SCAN-D4 against ωB97M-V": {"on_each_member's_sign": {"agree": 3, "disagree": 0}, "on_each_pair's_order": {"agree": 0, "disagree": 0, "too_close_to_tell": 3}, "mean_difference": -15.8, "mean_absolute_difference_as_percent_of_the_mean_size": 7.3, "mean_absolute_difference_in_changes_between_members_as_percent_of_their_mean_size": null}, "ωB97M(2) against ωB97M-V": {"on_each_member's_sign": {"agree": 3, "disagree": 0}, "on_each_pair's_order": {"agree": 0, "disagree": 0, "too_close_to_tell": 3}, "mean_difference": 8.37, "mean_absolute_difference_as_percent_of_the_mean_size": 3.9, "mean_absolute_difference_in_changes_between_members_as_percent_of_their_mean_size": null}, "CCSD(T) against ωB97M-V": {"on_each_member's_sign": {"agree": 3, "disagree": 0}, "on_each_pair's_order": {"agree": 0, "disagree": 0, "too_close_to_tell": 3}, "mean_difference": 2.8, "mean_absolute_difference_as_percent_of_the_mean_size": 1.3, "mean_absolute_difference_in_changes_between_members_as_percent_of_their_mean_size": null}}}, {"quantity": "the length of the bond that breaks, in Å", "methods_and_checks": ["Relaxed in PBE0-D3(BJ), in the DFT code. On 33 measured gas-phase bond lengths, PBE0-D3(BJ) is off by a mean of 0.009 Å (0.5%), and passes the marks that were set beforehand."], "members": [{"member": "TeHMe (Z = H)", "PBE0-D3(BJ)": 2.141}, {"member": "TeMe2 (Z = Me)", "PBE0-D3(BJ)": 2.136}, {"member": "TeMeCl (Z = Cl)", "PBE0-D3(BJ)": 2.126}]}]}